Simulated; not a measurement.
{"formula": "Mn3Sn2", "space_group": "R-3m", "property": "relaxed structure and formation energy", "method": {"name": "r²SCAN", "program": "dft", "known_error": "On magnetic metals in our tests, it missed measured formation enthalpies by 0.08 eV per atom and volumes by 2% on average. Its competing phases and elements may have used one too. Put on one zero, their energies agreed within 0.13 meV per atom in nine of ten, but about one magnetic run in fifty ended in another state."}, "notes": ["The values with spin–orbit coupling rest on a further run, with no atom moved and the spins started along c. All the others leave it out.", "The hull is built from a list of measured and predicted phases of these elements, in the same method. Most of those were relaxed by a learned potential and then loosely by DFT, which in a few left the potential's cell as it was.", "In our tests the cohesive energies of 22 transition metals missed by 0.4 eV per atom on average, and a compound carries its elements' errors in proportion.", "The states at the Fermi level are averaged over about 0.1 eV.", "A label such as Sn1 counts that element's sites, in the structure's order.", "r²SCAN puts grey tin, the reference for Sn, about 0.1 eV per atom too far below white tin, the metal (against the real difference in Mehl et al., arXiv:2010.07168). So a metal's formation energy can be about 0.1 eV too high for each Sn atom, as our fit to measured intermetallics also finds, with a wide scatter. That changes its energy above the hull only where elemental Sn is a competing phase.", "r²SCAN can give a metal moments that are too large, or that the real one lacks, and can choose the wrong order.", "r²SCAN's large moments on Mn made several metals' volumes over 5% too large in our tests."], "caution": "Some of these results are doubtful; see the notes after them.", "structure": {"cell": {"a": 5.598, "c": 20.793}, "sites": [["Mn", "18h", 0.1637, 0.8363, 0.4436], ["Sn", "6c", 0, 0, 0.1103], ["Sn", "6c", 0, 0, 0.3316]], "relaxed_in": "r²SCAN", "before_relaxation": {"source": "a guess, made by putting other elements into another crystal's structure, and relaxing or resizing it with learned potentials", "space_group": "R-3m", "cell": {"a": 5.675, "c": 20.872}, "sites": [["Mn", "18h", 0.1648, 0.8352, 0.4437], ["Sn", "6c", 0, 0, 0.1106], ["Sn", "6c", 0, 0, 0.3321]]}}, "values": {"formation_energy_eV_per_atom": -0.053, "energy_above_hull_meV_per_atom": 8, "cohesive_energy_eV_per_atom": 3.29, "band_gap_eV": 0.0, "states_at_fermi_level_per_eV_per_atom": 0.67, "unenhanced_sommerfeld_coefficient_mJ_per_K2_per_mol_of_atoms": 1.57, "density_g_per_cm3": 7.1, "volume_Å3_per_atom": 18.81, "magnetic_order": "antiferromagnetic", "kind_of_order_is_decided_in_this_method": true, "net_moment_μB_per_formula_unit": 0.0, "formation_energy_with_spin_orbit_eV_per_atom": -0.053, "band_gap_with_spin_orbit_eV": 0.0, "states_at_fermi_level_with_spin_orbit_per_eV_per_atom": 0.67, "dimensions_of_bonding": 3, "is_polar": false, "nearest_neighbours_Å": {"Mn–Mn": 2.75, "Mn–Sn": 2.79}, "neighbours": {"Mn": "6 Mn (2 at 2.75, 2 at 2.83 and 2 at 2.85 Å) and 5 Sn at 2.79 to 2.86 Å", "Sn1": "9 Mn (6 at 2.80 and 3 at 2.86 Å)", "Sn2": "6 Mn (3 at 2.79 and 3 at 2.82 Å) and 3 Sn at 3.23 Å"}, "lowest_mixture_of_other_formulas": [{"formula": "Mn3Sn", "space_group": "Pm-3m", "share_of_atoms": 0.8, "formation_energy_eV_per_atom": -0.056, "structure_is_by_analogy": true}, {"formula": "Sn", "share_of_atoms": 0.2}], "energy_above_that_mixture_meV_per_atom": -8}, "notes_on_the_results": {"notes": ["DFT reaches this structure both by itself and after a learned potential has taken the relaxation's first steps. No distortion of lower symmetry was looked for, except any that an order of spins or orbitals brings, so the crystal may be unstable against one.", "The formation energy is relative to antiferromagnetic δ-Mn (lower in r²SCAN than its usual form) and grey Sn.", "The crystal lies 8 meV per atom above another structure of this formula, one from the Materials Project in space group Pnma. That structure has a formation energy of −0.062 eV per atom and 18.5 Å³ per atom, and is listed with 20 atoms in its primitive cell. On its own mesh of k-points, that structure's gap is zero in r²SCAN. The Materials Project or the COD lists a sample in that space group.", "The Mn₃Sn in the mixture lies 17 meV per atom below a measured form, which is in space group P6_3/mmc (COD 1522909).", "The relaxed crystal is itself among the listed phases, one built by analogy with a form of Fe₃Sn₂.", "In its magnetic order, a distortion strains the crystal by up to 1.5% and shifts atoms by up to 0.05 Å, which is averaged out in the structure that is given."]}, "run_times": {"relaxation_and_ground_state": ["The learned potential PET-OMat, first guess at the structure, which DFT may not use (10 atoms): 14 s on 4 vCPUs (AMD EPYC).", "r²SCAN single point, 6 runs (10 atoms, spin-polarised): from 14 s (108 k-points) to 27 s (245 k-points, light settings) on 4 vCPUs (AMD EPYC), summing to 1.9 min.", "r²SCAN single point, 16 runs (spin-polarised): from 9 s (20 atoms, 121 k-points, light settings) to 32 s (20 atoms, 240 k-points) on 16 vCPUs (AMD EPYC), summing to 4.4 min.", "r²SCAN relaxation, 6 runs (spin-polarised): from 8 s (10 atoms, 245 k-points, 2 steps) to 31 s (20 atoms, 120 k-points, 6 steps) on 16 vCPUs (AMD EPYC), summing to 1.9 min.", "r²SCAN single point with band energies (20 atoms, 240 k-points, bands at 164 k-points, spin-polarised): 74 s on 16 vCPUs (AMD EPYC).", "r²SCAN single point with density of states (20 atoms, 50 k-points, 400-point k-mesh for the density of states, spin-polarised): 41 s on 16 vCPUs (AMD EPYC).", "r²SCAN+SOC single point with density of states (20 atoms, 50 k-points, 400-point k-mesh for the density of states): 16 min on 16 vCPUs (AMD EPYC).", "Together these used 6.6 vCPU-hours."]}}